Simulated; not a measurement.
{"material": "amorphous BaO on 4H-SiC", "family": "amorphous insulators on GaN and silicon carbide", "design": {"channel": "4H-SiC", "host": "Ba", "guest": null, "share": 0.5, "nitrogen": 0}, "what": "one cell of amorphous BaO", "formula": "Ba44O44", "method": "Quenched from the melt with the learned potential PET-MAD, which also gave the vibrations, and relaxed with its cell in r²SCAN (our DFT code). The gap with vibrations is from one snapshot, so its difference from the gap at rest is noisy. A gap is at Γ. It passes over one filled level for every 20 anions, and up to as many empty ones that are spread over fewer than ten atoms. The optical permittivity is from r²SCAN in VASP.", "check_against_measurements": {"summary": "Barriers for holes were compared with 18 photoemission values from three groups, mostly of simple oxides on GaN. A change of insulator within one group's values was 0.63 eV off, against 1.03 eV for predicting no change, but among the metal oxides alone it was hardly better than predicting no change. Barriers for electrons failed the same check (1.6 eV off, no better than no change), and oxynitrides, the interface's own dipole and the other properties are unchecked.", "properties": {"barrier for holes": {"bar": "missed, with an error in a change of 0.63 eV, where 0.5 was allowed and predicting no change gives 1.03", "least_change_taken_as_resolved": "0.65 eV"}}, "failed": {"barrier for electrons": "an error in a change of 1.63 eV, against a bar of 0.50 and 1.60 for predicting no change"}}, "known_limit": "Against 12 measured cases on GaN and SiC, ten of this method's conduction edges were within about 0.8 eV, as often high as low. MgO's was about 3 eV too low, and that of an oxide of Al and Ti 1.5 eV too high. So a change in the barrier for electrons between insulators was no better than predicting none.", "caveats": ["By our own rule, a cell is partly crystallised if its cations' strongest Bragg peak is over half a perfect crystal's. Glassy ones have 0.15 to 0.4 of it, and some lie between.", "The hybrid's gaps of these glasses can miss those of real films by about 2 eV either way. Silica's is 9.9 eV against a measured 8.9 (Afanas'ev and Stesmans, 2000), and MgO's barriers on GaN are 2.3 eV for holes and 0.1 for electrons, against a measured 1.2 and 2.8 (Supardan and colleagues, 2019)."], "quench_ps": 14.1, "partly_crystallised": false, "gap_ev": {"r2scan": 2.13, "hse06": 2.991, "dielectric_dependent_pbe0": 3.854, "dielectric_dependent_pbe0_with_vibrations": 3.607}, "cations": {"Ba": {"anions_around": 4.75, "median_bond_angstrom": 2.644}}, "largest_force_left_ev_angstrom": 0.033, "structure_from_learned_potential": {"lattice_angstrom": [[12.954, 0.0, 0.0], [0.0, 12.954, 0.0], [0.0, 0.0, 12.954]], "sites_fractional": [["Ba", 0.8484, 0.2358, 0.6744], ["O", 0.6779, 0.1403, 0.7173], ["Ba", 0.269, 0.1015, 0.1976], ["Ba", 0.3889, 0.7053, 0.9068], ["Ba", 0.3342, 0.4554, 0.8003], ["Ba", 0.1613, 0.9953, 0.643], ["O", 0.7987, 0.714, 0.3395], ["Ba", 0.0598, 0.859, 0.144], ["O", 0.4475, 0.1433, 0.2572], ["Ba", 0.147, 0.1856, 0.9575], ["Ba", 0.9828, 0.2841, 0.1798], ["O", 0.5481, 0.7555, 0.3724], ["Ba", 0.6573, 0.7609, 0.2018], ["O", 0.3666, 0.5336, 0.2732], ["O", 0.5874, 0.9154, 0.6191], ["O", 0.1454, 0.824, 0.7663], ["Ba", 0.1711, 0.654, 0.6566], ["O", 0.8285, 0.412, 0.2561], ["Ba", 0.8874, 0.0798, 0.9464], ["Ba", 0.6915, 0.7934, 0.4973], ["O", 0.9825, 0.2328, 0.8333], ["Ba", 0.4118, 0.8243, 0.645], ["O", 0.3616, 0.6292, 0.7218], ["O", 0.0597, 0.0284, 0.0228], ["O", 0.0042, 0.4616, 0.0488], ["Ba", 0.8212, 0.0233, 0.2477], ["Ba", 0.4444, 0.3415, 0.3027], ["Ba", 0.1361, 0.2737, 0.7046], ["Ba", 0.9557, 0.4265, 0.8676], ["Ba", 0.6155, 0.1438, 0.1277], ["O", 0.8108, 0.1775, 0.1019], ["Ba", 0.7245, 0.5363, 0.3721], ["Ba", 0.4891, 0.9595, 0.3385], ["O", 0.3274, 0.0842, 0.0072], ["O", 0.816, 0.9068, 0.8712], ["Ba", 0.9872, 0.3624, 0.4449], ["Ba", 0.176, 0.5615, 0.3902], ["O", 0.0077, 0.8896, 0.5609], ["Ba", 0.5955, 0.0888, 0.5554], ["O", 0.2181, 0.1148, 0.7855], ["O", 0.573, 0.0986, 0.9453], ["O", 0.9178, 0.2041, 0.3391], ["O", 0.7953, 0.3711, 0.5204], ["O", 0.9577, 0.7232, 0.0514], ["O", 0.1336, 0.467, 0.7809], ["O", 0.3221, 0.9144, 0.2493], ["O", 0.0279, 0.205, 0.5721], ["Ba", 0.5059, 0.5448, 0.1119], ["Ba", 0.7524, 0.4051, 0.0853], ["O", 0.0214, 0.5782, 0.5199], ["Ba", 0.1996, 0.4635, 0.1257], ["O", 0.7143, 0.5903, 0.0949], ["O", 0.2318, 0.2817, 0.1132], ["Ba", 0.6357, 0.2666, 0.8555], ["Ba", 0.8701, 0.5524, 0.6428], ["Ba", 0.8016, 0.7149, 0.9504], ["O", 0.1153, 0.7046, 0.2771], ["O", 0.6278, 0.9549, 0.1928], ["Ba", 0.4076, 0.2821, 0.0199], ["Ba", 0.0877, 0.646, 0.9294], ["Ba", 0.4685, 0.9421, 0.0465], ["Ba", 0.7373, 0.2678, 0.3648], ["O", 0.0786, 0.4301, 0.2839], ["O", 0.9864, 0.9368, 0.3087], ["O", 0.3626, 0.4934, 0.9894], ["O", 0.4273, 0.8934, 0.8481], ["O", 0.7344, 0.066, 0.4279], ["O", 0.4514, 0.2937, 0.8188], ["O", 0.775, 0.3938, 0.7674], ["Ba", 0.6443, 0.9613, 0.81], ["Ba", 0.9511, 0.8377, 0.7417], ["O", 0.2792, 0.7107, 0.4902], ["Ba", 0.9442, 0.5816, 0.1951], ["Ba", 0.2129, 0.8709, 0.4102], ["Ba", 0.4468, 0.6114, 0.4427], ["Ba", 0.3142, 0.7284, 0.1904], ["Ba", 0.97, 0.7607, 0.4137], ["Ba", 0.6294, 0.4367, 0.6155], ["O", 0.5651, 0.3472, 0.1349], ["O", 0.2266, 0.7586, 0.0167], ["O", 0.5611, 0.4203, 0.431], ["O", 0.9257, 0.6531, 0.8059], ["Ba", 0.9426, 0.058, 0.4681], ["O", 0.6963, 0.6083, 0.5623], ["O", 0.4841, 0.7423, 0.0805], ["Ba", 0.4074, 0.0977, 0.8062], ["Ba", 0.2136, 0.9274, 0.9177], ["O", 0.3216, 0.9647, 0.5447]]}, "structure_after_r2scan": {"lattice_angstrom": [[12.835, -0.164, 0.432], [-0.164, 12.681, 0.413], [0.432, 0.413, 13.345]], "sites_fractional": [["Ba", 0.8462, 0.2254, 0.6732], ["O", 0.6522, 0.1513, 0.7108], ["Ba", 0.2492, 0.0963, 0.186], ["Ba", 0.3991, 0.7113, 0.9178], ["Ba", 0.3358, 0.4604, 0.8157], ["Ba", 0.1789, 0.0137, 0.6269], ["O", 0.7959, 0.7137, 0.3403], ["Ba", 0.0723, 0.8632, 0.1485], ["O", 0.4317, 0.1445, 0.2309], ["Ba", 0.1568, 0.2013, 0.9453], ["Ba", 0.9907, 0.283, 0.1765], ["O", 0.5391, 0.759, 0.3723], ["Ba", 0.6565, 0.768, 0.2057], ["O", 0.3688, 0.5298, 0.276], ["O", 0.5899, 0.9, 0.635], ["O", 0.1571, 0.8454, 0.7558], ["Ba", 0.1624, 0.6474, 0.666], ["O", 0.8281, 0.4118, 0.2646], ["Ba", 0.8949, 0.0786, 0.9536], ["Ba", 0.6778, 0.7906, 0.4918], ["O", 0.9808, 0.2291, 0.8283], ["Ba", 0.4003, 0.8284, 0.6609], ["O", 0.3422, 0.6441, 0.745], ["O", 0.0673, 0.0415, 0.03], ["O", 0.0094, 0.4775, 0.0436], ["Ba", 0.8271, 0.0192, 0.2519], ["Ba", 0.4387, 0.3337, 0.3037], ["Ba", 0.1279, 0.2792, 0.6919], ["Ba", 0.9597, 0.428, 0.8656], ["Ba", 0.6226, 0.1472, 0.1242], ["O", 0.8192, 0.1923, 0.0999], ["Ba", 0.7149, 0.5289, 0.3785], ["Ba", 0.4729, 0.9649, 0.3356], ["O", 0.3244, 0.0982, 0.9946], ["O", 0.8234, 0.9159, 0.861], ["Ba", 0.9695, 0.3573, 0.4376], ["Ba", 0.1707, 0.5483, 0.3937], ["O", 0.0323, 0.8819, 0.5509], ["Ba", 0.5863, 0.0724, 0.556], ["O", 0.2302, 0.1293, 0.7681], ["O", 0.5843, 0.0982, 0.9495], ["O", 0.9129, 0.1905, 0.334], ["O", 0.7767, 0.3396, 0.514], ["O", 0.9662, 0.7394, 0.0506], ["O", 0.1394, 0.4576, 0.7795], ["O", 0.3116, 0.912, 0.2463], ["O", 0.0248, 0.1928, 0.5665], ["Ba", 0.5149, 0.5499, 0.1129], ["Ba", 0.7642, 0.4092, 0.097], ["O", 0.0063, 0.5529, 0.5187], ["Ba", 0.2025, 0.4721, 0.1252], ["O", 0.718, 0.5991, 0.0983], ["O", 0.2199, 0.2853, 0.1049], ["Ba", 0.6508, 0.2728, 0.8598], ["Ba", 0.8498, 0.5578, 0.6476], ["Ba", 0.8116, 0.7226, 0.9557], ["O", 0.1121, 0.6989, 0.284], ["O", 0.6331, 0.9629, 0.1964], ["Ba", 0.4131, 0.288, 0.0322], ["Ba", 0.0924, 0.6538, 0.9347], ["Ba", 0.4613, 0.9535, 0.0486], ["Ba", 0.73, 0.2516, 0.3617], ["O", 0.0758, 0.4306, 0.2791], ["O", 0.9914, 0.9326, 0.3108], ["O", 0.3708, 0.4995, 0.996], ["O", 0.425, 0.9076, 0.8528], ["O", 0.7283, 0.0376, 0.4301], ["O", 0.4711, 0.3145, 0.8318], ["O", 0.7914, 0.3933, 0.7528], ["Ba", 0.6428, 0.9617, 0.8116], ["Ba", 0.9629, 0.8431, 0.7344], ["O", 0.2711, 0.6861, 0.4967], ["Ba", 0.9477, 0.585, 0.1982], ["Ba", 0.2104, 0.8573, 0.421], ["Ba", 0.4421, 0.6007, 0.4442], ["Ba", 0.3152, 0.7273, 0.1932], ["Ba", 0.9652, 0.7519, 0.4146], ["Ba", 0.615, 0.3974, 0.6104], ["O", 0.5717, 0.3532, 0.1454], ["O", 0.234, 0.762, 0.0209], ["O", 0.5449, 0.4001, 0.4369], ["O", 0.9356, 0.6515, 0.8048], ["Ba", 0.9402, 0.046, 0.468], ["O", 0.6766, 0.5902, 0.5576], ["O", 0.492, 0.752, 0.0832], ["Ba", 0.4211, 0.12, 0.8102], ["Ba", 0.2169, 0.9366, 0.9077], ["O", 0.3423, 0.9669, 0.522]]}, "run_times": ["r²SCAN and HSE06 on the channel's crystal in our DFT code (8 atoms): 8 s on 16 vCPUs (Intel Xeon).", "melt, quench and vibrations of the glass with PET-MAD, 6 runs (88 atoms): 935 to 1,506 s each on 4 vCPUs (AMD EPYC).", "r²SCAN relaxation of the glass in our DFT code, 6 runs (88 atoms): 201 to 2,735 s each on 16 vCPUs (AMD EPYC, Intel Xeon).", "levels of the glass in our DFT code, once with HSE06 and twice with dielectric-dependent PBE0, 6 runs (88 atoms): 299 to 526 s each on 16 vCPUs (AMD EPYC, Intel Xeon).", "melt and quench of the insulator on the channel with PET-MAD, 10 runs (262 atoms): 591 to 2,908 s each on 16 vCPUs (AMD EPYC, Intel Xeon).", "r²SCAN relaxation of the stack in our DFT code, 10 runs (358 atoms): 234 to 407 s each on 16 vCPUs (AMD EPYC, Intel Xeon)."]}